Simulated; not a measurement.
{"material": "monolayer MoSSe (S side down) on Cu(111)", "family": "contacts to monolayer semiconductors", "design": {"channel": "S-down-MoSSe", "contact": "Cu", "face": null}, "system": "monolayer MoSSe (S side down) on Cu(111)", "channel": "MoSSe (S side down)", "contact": "Cu", "contact_structure": "fcc", "contact_face": "(111)", "method": "One unstrained sheet on a slab of the contact, relaxed in r²SCAN+rVV10 by our DFT code, with 0.1 eV of Gaussian smearing, from a structure that the learned potential PET-MAD had chosen and relaxed. The free sheet's HSE06 band edges, with spin–orbit shifts from r²SCAN in VASP, are placed by the electrostatic potential at the sheet's innermost atoms. The values are the cells' weighted mean.", "check_against_measurements": {"summary": "Against published spectra of 18 monolayers on clean conductors (such as those of Bruix et al.), hole barriers were 0.20 eV off (root mean square, and 0.64 at worst), and the change from one channel to another 0.13 eV off, while three monolayer transistors' electron barriers (Xing et al. and Liu et al.) were 0.16 to 0.63 eV under the calculated ones. The change from one contact to another is much less sure: in those spectra it was 0.23 eV off, no better than predicting no change (0.20), and in devices, mostly of thicker flakes that were calculated as one sheet, it was 0.34 eV off against 0.42, a gain that rests on one laboratory's series, with only 5 of 14 large calculated changes measured at half their size or more. One more measured contact gave no result, as its relaxation didn't settle. A later comparison, with one spectrum each of MoSSe, WSSe, PtTe₂, phosphorene, arsenene and PbI₂ (such as that of Sakano et al.), was worse: their hole barriers were 0.38 eV off (0.73 for phosphorene), and a change of channel 0.41 eV, against 0.73 for predicting none. Beyond those, only the dichalcogenides of Mo and W, PtSe₂, InSe and GaSe were compared. The other properties, the metallic compounds and most of the other contacts weren't.", "properties": {"electron barrier": {"bar": "missed, with an error of 0.23 eV in a change of contact in spectra, against 0.20 for predicting no change, though it met the bar in devices and, over all the spectra, for a change of channel", "least_change_taken_as_resolved": "0.45 eV"}, "hole barrier": {"bar": "missed, with an error of 0.23 eV in a change of contact in spectra, against 0.20 for predicting no change, though it met the bar in devices and, over all the spectra, for a change of channel", "least_change_taken_as_resolved": "0.45 eV"}}, "failed": {"a barrier's change between two contacts, against spectra": "an error in a change of 0.23 eV, against a bar of 0.40 and 0.20 for predicting no change, though it beat that against devices"}}, "limits": "This is an ideal, clean and static contact to an undoped sheet, unlike a metal that is evaporated straight onto one. The free sheet's edges are moved rigidly, which leaves out the contact's screening of the gap and the mixing of their states. Barriers read from transistors can be far lower. Only pure Fe, Co and Ni have spin, and no charge density wave is looked for, though a contact's free top layer can relax into one. The sheet can shift one thin slab's work function by up to about 0.3 eV.", "notes": ["its edges are moved with the potential at its middle, so once carriers enter a band that lies on one side, the barriers can be off by about 0.3 eV"], "caution": "Some of these results are doubtful; see the notes after them.", "definitions": "The electron barrier is the sheet's conduction edge less the Fermi level, and the hole barrier the Fermi level less its valence edge. The spacing is between the two facing planes of atoms. The work of separation parts the two without letting either relax.", "free_sheet": {"structure": "Janus 2H", "lattice_A": [3.237, 3.237], "ionisation_energy_eV": 6.376, "electron_affinity_eV": 4.429}, "values": {"electron_barrier_eV": 0.358, "hole_barrier_eV": 1.589, "work_function_of_slab_underside_eV": 5.026, "vacuum_level_change_on_adding_sheet_eV": -0.969, "rigid_work_of_separation_J_per_m2": 0.98, "spacing_between_outer_planes_A": 2.334}, "cells": [{"contact_thickness": "5 planes", "contact_strains": [-0.0182, -0.0182], "area_A2": 63.51, "weight": 0.5, "values": {"electron_barrier_eV": 0.346, "hole_barrier_eV": 1.601, "work_function_of_slab_underside_eV": 5.041, "vacuum_level_change_on_adding_sheet_eV": -0.999, "rigid_work_of_separation_J_per_m2": 0.953, "spacing_between_outer_planes_A": 2.337}, "largest_force_eV_per_A": 0.036, "structure_from_learned_potential": {"cell_A": [[-1.618, 8.409, 0.0], [-6.473, -5.606, 0.0], [0.0, 0.0, 27.797]], "symbols": ["Mo", "S", "Se", "Mo", "S", "Se", "Mo", "S", "Se", "Mo", "S", "Se", "Mo", "S", "Se", "Mo", "S", "Se", "Mo", "S", "Se", "Cu", "Cu", "Cu", "Cu", "Cu", "Cu", "Cu", "Cu", "Cu", "Cu", "Cu", "Cu", "Cu", "Cu", "Cu", "Cu", "Cu", "Cu", "Cu", "Cu", "Cu", "Cu", "Cu", "Cu", "Cu", "Cu", "Cu", "Cu", "Cu", "Cu", "Cu", "Cu", "Cu", "Cu", "Cu", "Cu", "Cu", "Cu", "Cu", "Cu", "Cu", "Cu", "Cu", "Cu", "Cu", "Cu", "Cu", "Cu", "Cu", "Cu", "Cu", "Cu", "Cu", "Cu", "Cu", "Cu", "Cu", "Cu", "Cu", "Cu"], "positions_A": [[-5.699, -3.26, 19.082], [-5.688, -1.386, 17.531], [-5.706, -1.398, 20.773], [-7.32, -0.464, 19.086], [-7.294, 1.404, 17.532], [-7.318, 1.401, 20.773], [-4.084, -0.455, 19.107], [-4.078, 1.412, 17.585], [-4.08, 1.41, 20.797], [-5.698, 2.344, 19.106], [-5.696, 4.202, 17.532], [-5.7, 4.221, 20.773], [-0.837, -0.456, 19.086], [-0.853, 1.418, 17.535], [-0.835, 1.407, 20.773], [-2.465, 2.344, 19.108], [-2.478, 4.2, 17.536], [-2.469, 4.22, 20.774], [-4.087, 5.153, 19.086], [-4.084, 7.04, 17.537], [-4.072, 7.019, 20.772], [-0.001, 0.002, 15.271], [-0.809, 4.204, 15.27], [-1.598, 1.834, 15.303], [-2.451, -0.501, 15.303], [-3.24, -2.798, 15.267], [-2.429, 6.075, 15.25], [-3.197, 3.742, 15.305], [-4.049, 1.405, 15.308], [-4.9, -0.933, 15.302], [-5.665, -3.269, 15.246], [-5.646, 3.311, 15.302], [-6.497, 0.972, 15.303], [-6.743, 2.336, 13.228], [-5.934, -1.869, 13.228], [-0.27, 1.402, 13.228], [-1.079, -0.934, 13.228], [-3.506, 5.139, 13.228], [-1.079, 5.606, 13.228], [-1.888, 3.27, 13.228], [-2.697, 0.934, 13.228], [-3.506, -1.402, 13.228], [-4.316, -3.737, 13.228], [-4.316, 2.803, 13.228], [-5.125, 0.467, 13.228], [-5.394, 1.869, 11.153], [-4.585, -2.336, 11.153], [-7.013, 3.737, 11.153], [-7.822, 1.402, 11.153], [-2.158, 4.672, 11.153], [-6.204, -0.467, 11.153], [-7.013, -2.803, 11.153], [-1.349, 0.467, 11.153], [-2.158, -1.869, 11.153], [-4.585, 4.204, 11.153], [-2.967, 2.336, 11.153], [-3.776, 0.0, 11.153], [-4.046, 1.402, 9.074], [-4.855, 5.606, 9.074], [-5.664, 3.27, 9.074], [-6.473, 0.934, 9.074], [-0.809, 4.204, 9.074], [-4.855, -0.934, 9.074], [-5.664, -3.27, 9.074], [0.0, 0.0, 9.074], [-2.428, 6.073, 9.074], [-3.237, 3.737, 9.074], [-1.618, 1.869, 9.074], [-2.428, -0.467, 9.074], [-2.697, 0.934, 7.0], [-3.506, 5.139, 7.0], [-4.316, 2.803, 7.0], [-5.125, 0.467, 7.0], [-5.934, -1.869, 7.0], [-3.506, -1.402, 7.0], [-5.934, 4.672, 7.0], [-6.743, 2.336, 7.0], [-1.079, 5.606, 7.0], [-1.888, 3.27, 7.0], [-0.27, 1.402, 7.0], [-1.079, -0.934, 7.0]]}, "structure_after_dft": {"cell_A": [[-1.618, 8.409, 0.0], [-6.473, -5.606, 0.0], [0.0, 0.0, 27.797]], "symbols": ["Mo", "S", "Se", "Mo", "S", "Se", "Mo", "S", "Se", "Mo", "S", "Se", "Mo", "S", "Se", "Mo", "S", "Se", "Mo", "S", "Se", "Cu", "Cu", "Cu", "Cu", "Cu", "Cu", "Cu", "Cu", "Cu", "Cu", "Cu", "Cu", "Cu", "Cu", "Cu", "Cu", "Cu", "Cu", "Cu", "Cu", "Cu", "Cu", "Cu", "Cu", "Cu", "Cu", "Cu", "Cu", "Cu", "Cu", "Cu", "Cu", "Cu", "Cu", "Cu", "Cu", "Cu", "Cu", "Cu", "Cu", "Cu", "Cu", "Cu", "Cu", "Cu", "Cu", "Cu", "Cu", "Cu", "Cu", "Cu", "Cu", "Cu", "Cu", "Cu", "Cu", "Cu", "Cu", "Cu", "Cu"], "positions_A": [[-5.692, -3.258, 19.14], [-5.669, -1.376, 17.601], [-5.697, -1.395, 20.844], [-7.314, -0.462, 19.149], [-7.283, 1.397, 17.597], [-7.314, 1.402, 20.849], [-4.067, -0.449, 19.173], [-4.072, 1.414, 17.65], [-4.075, 1.414, 20.874], [-5.691, 2.339, 19.172], [-5.691, 4.19, 17.602], [-5.696, 4.224, 20.844], [-0.828, -0.451, 19.15], [-0.862, 1.429, 17.604], [-0.829, 1.414, 20.846], [-2.464, 2.353, 19.175], [-2.486, 4.202, 17.601], [-2.464, 4.229, 20.85], [-4.079, 5.159, 19.15], [-4.071, 7.055, 17.601], [-4.06, 7.024, 20.849], [0.011, -0.004, 15.237], [-0.814, 4.195, 15.235], [-1.589, 1.828, 15.304], [-2.444, -0.502, 15.299], [-3.241, -2.791, 15.234], [-2.427, 6.073, 15.21], [-3.198, 3.744, 15.3], [-4.047, 1.404, 15.333], [-4.906, -0.938, 15.298], [-5.663, -3.271, 15.21], [-5.644, 3.317, 15.3], [-6.496, 0.965, 15.295], [-6.743, 2.336, 13.205], [-5.934, -1.869, 13.205], [-0.27, 1.402, 13.205], [-1.079, -0.934, 13.205], [-3.506, 5.139, 13.205], [-1.079, 5.606, 13.205], [-1.888, 3.27, 13.205], [-2.697, 0.934, 13.205], [-3.506, -1.402, 13.205], [-4.316, -3.737, 13.205], [-4.316, 2.803, 13.205], [-5.125, 0.467, 13.205], [-5.394, 1.869, 11.131], [-4.585, -2.336, 11.131], [-7.013, 3.737, 11.131], [-7.822, 1.402, 11.131], [-2.158, 4.672, 11.131], [-6.204, -0.467, 11.131], [-7.013, -2.803, 11.131], [-1.349, 0.467, 11.131], [-2.158, -1.869, 11.131], [-4.585, 4.204, 11.131], [-2.967, 2.336, 11.131], [-3.776, 0.0, 11.131], [-4.046, 1.402, 9.057], [-4.855, 5.606, 9.057], [-5.664, 3.27, 9.057], [-6.473, 0.934, 9.057], [-0.809, 4.204, 9.057], [-4.855, -0.934, 9.057], [-5.664, -3.27, 9.057], [0.0, 0.0, 9.057], [-2.428, 6.073, 9.057], [-3.237, 3.737, 9.057], [-1.618, 1.869, 9.057], [-2.428, -0.467, 9.057], [-2.697, 0.934, 6.984], [-3.506, 5.139, 6.984], [-4.316, 2.803, 6.984], [-5.125, 0.467, 6.984], [-5.934, -1.869, 6.984], [-3.506, -1.402, 6.984], [-5.934, 4.672, 6.984], [-6.743, 2.336, 6.984], [-1.079, 5.606, 6.984], [-1.888, 3.27, 6.984], [-0.27, 1.402, 6.984], [-1.079, -0.934, 6.984]]}}, {"contact_thickness": "6 planes", "contact_strains": [-0.0182, -0.0182], "area_A2": 63.51, "weight": 0.5, "values": {"electron_barrier_eV": 0.37, "hole_barrier_eV": 1.577, "work_function_of_slab_underside_eV": 5.011, "vacuum_level_change_on_adding_sheet_eV": -0.939, "rigid_work_of_separation_J_per_m2": 1.007, "spacing_between_outer_planes_A": 2.332}, "largest_force_eV_per_A": 0.01, "structure_from_learned_potential": {"cell_A": [[-1.618, 8.409, 0.0], [-6.473, -5.606, 0.0], [0.0, 0.0, 29.883]], "symbols": ["Mo", "S", "Se", "Mo", "S", "Se", "Mo", "S", "Se", "Mo", "S", "Se", "Mo", "S", "Se", "Mo", "S", "Se", "Mo", "S", "Se", "Cu", "Cu", "Cu", "Cu", "Cu", "Cu", "Cu", "Cu", "Cu", "Cu", "Cu", "Cu", "Cu", "Cu", "Cu", "Cu", "Cu", "Cu", "Cu", "Cu", "Cu", "Cu", "Cu", "Cu", "Cu", "Cu", "Cu", "Cu", "Cu", "Cu", "Cu", "Cu", "Cu", "Cu", "Cu", "Cu", "Cu", "Cu", "Cu", "Cu", "Cu", "Cu", "Cu", "Cu", "Cu", "Cu", "Cu", "Cu", "Cu", "Cu", "Cu", "Cu", "Cu", "Cu", "Cu", "Cu", "Cu", "Cu", "Cu", "Cu", "Cu", "Cu", "Cu", "Cu", "Cu", "Cu", "Cu", "Cu", "Cu", "Cu", "Cu", "Cu"], "positions_A": [[-5.696, -3.26, 21.17], [-5.685, -1.386, 19.619], [-5.703, -1.397, 22.861], [-7.317, -0.463, 21.173], [-7.292, 1.405, 19.62], [-7.316, 1.402, 22.861], [-4.08, -0.455, 21.194], [-4.076, 1.412, 19.672], [-4.078, 1.41, 22.883], [-5.695, 2.345, 21.194], [-5.694, 4.203, 19.62], [-5.697, 4.222, 22.861], [-0.834, -0.456, 21.173], [-0.85, 1.419, 19.622], [-0.833, 1.407, 22.861], [-2.462, 2.345, 21.196], [-2.475, 4.201, 19.623], [-2.466, 4.22, 22.862], [-4.084, 5.154, 21.173], [-4.082, 7.04, 19.624], [-4.069, 7.019, 22.86], [-0.001, 0.002, 17.357], [-0.81, 4.206, 17.356], [-1.598, 1.836, 17.391], [-2.45, -0.5, 17.392], [-3.24, -2.797, 17.354], [-2.429, 6.076, 17.336], [-3.198, 3.743, 17.393], [-4.049, 1.406, 17.394], [-4.899, -0.932, 17.389], [-5.665, -3.268, 17.333], [-5.647, 3.311, 17.39], [-6.497, 0.972, 17.392], [-6.743, 2.336, 15.314], [-5.934, -1.869, 15.314], [-0.27, 1.402, 15.314], [-1.079, -0.934, 15.314], [-3.506, 5.139, 15.314], [-1.079, 5.606, 15.314], [-1.888, 3.27, 15.314], [-2.697, 0.934, 15.314], [-3.506, -1.402, 15.314], [-4.316, -3.737, 15.314], [-4.316, 2.803, 15.314], [-5.125, 0.467, 15.314], [-5.394, 1.869, 13.237], [-4.585, -2.336, 13.237], [-7.013, 3.737, 13.237], [-7.822, 1.402, 13.237], [-2.158, 4.672, 13.237], [-6.204, -0.467, 13.237], [-7.013, -2.803, 13.237], [-1.349, 0.467, 13.237], [-2.158, -1.869, 13.237], [-4.585, 4.204, 13.237], [-2.967, 2.336, 13.237], [-3.776, 0.0, 13.237], [-4.046, 1.402, 11.152], [-4.855, 5.606, 11.152], [-5.664, 3.27, 11.152], [-6.473, 0.934, 11.152], [-0.809, 4.204, 11.152], [-4.855, -0.934, 11.152], [-5.664, -3.27, 11.152], [0.0, 0.0, 11.152], [-2.428, 6.073, 11.152], [-3.237, 3.737, 11.152], [-1.618, 1.869, 11.152], [-2.428, -0.467, 11.152], [-2.697, 0.934, 9.073], [-3.506, 5.139, 9.073], [-4.316, 2.803, 9.073], [-5.125, 0.467, 9.073], [-5.934, -1.869, 9.073], [-3.506, -1.402, 9.073], [-5.934, 4.672, 9.073], [-6.743, 2.336, 9.073], [-1.079, 5.606, 9.073], [-1.888, 3.27, 9.073], [-0.27, 1.402, 9.073], [-1.079, -0.934, 9.073], [-1.349, 0.467, 7.0], [-2.158, 4.672, 7.0], [-2.967, 2.336, 7.0], [-3.776, 0.0, 7.0], [-4.585, -2.336, 7.0], [-3.776, 6.54, 7.0], [-4.585, 4.204, 7.0], [-5.394, 1.869, 7.0], [-6.204, -0.467, 7.0], [-7.013, -2.803, 7.0], [-7.013, 3.737, 7.0], [-7.822, 1.402, 7.0]]}, "structure_after_dft": {"cell_A": [[-1.618, 8.409, 0.0], [-6.473, -5.606, 0.0], [0.0, 0.0, 29.883]], "symbols": ["Mo", "S", "Se", "Mo", "S", "Se", "Mo", "S", "Se", "Mo", "S", "Se", "Mo", "S", "Se", "Mo", "S", "Se", "Mo", "S", "Se", "Cu", "Cu", "Cu", "Cu", "Cu", "Cu", "Cu", "Cu", "Cu", "Cu", "Cu", "Cu", "Cu", "Cu", "Cu", "Cu", "Cu", "Cu", "Cu", "Cu", "Cu", "Cu", "Cu", "Cu", "Cu", "Cu", "Cu", "Cu", "Cu", "Cu", "Cu", "Cu", "Cu", "Cu", "Cu", "Cu", "Cu", "Cu", "Cu", "Cu", "Cu", "Cu", "Cu", "Cu", "Cu", "Cu", "Cu", "Cu", "Cu", "Cu", "Cu", "Cu", "Cu", "Cu", "Cu", "Cu", "Cu", "Cu", "Cu", "Cu", "Cu", "Cu", "Cu", "Cu", "Cu", "Cu", "Cu", "Cu", "Cu", "Cu", "Cu", "Cu"], "positions_A": [[-5.689, -3.257, 21.219], [-5.665, -1.375, 19.684], [-5.695, -1.396, 22.924], [-7.31, -0.461, 21.229], [-7.28, 1.4, 19.681], [-7.312, 1.402, 22.929], [-4.065, -0.445, 21.254], [-4.069, 1.413, 19.725], [-4.071, 1.414, 22.961], [-5.684, 2.339, 21.253], [-5.688, 4.189, 19.684], [-5.692, 4.225, 22.924], [-0.828, -0.453, 21.23], [-0.86, 1.429, 19.686], [-0.825, 1.413, 22.926], [-2.464, 2.349, 21.256], [-2.481, 4.201, 19.683], [-2.46, 4.228, 22.93], [-4.075, 5.157, 21.23], [-4.07, 7.053, 19.683], [-4.058, 7.023, 22.93], [0.01, -0.004, 17.319], [-0.815, 4.196, 17.319], [-1.589, 1.828, 17.39], [-2.444, -0.502, 17.385], [-3.241, -2.792, 17.319], [-2.428, 6.073, 17.301], [-3.199, 3.744, 17.386], [-4.048, 1.403, 17.419], [-4.906, -0.938, 17.385], [-5.664, -3.271, 17.299], [-5.644, 3.317, 17.385], [-6.497, 0.965, 17.381], [-6.743, 2.336, 15.292], [-5.934, -1.869, 15.292], [-0.27, 1.402, 15.292], [-1.079, -0.934, 15.292], [-3.506, 5.139, 15.292], [-1.079, 5.606, 15.292], [-1.888, 3.27, 15.292], [-2.697, 0.934, 15.292], [-3.506, -1.402, 15.292], [-4.316, -3.737, 15.292], [-4.316, 2.803, 15.292], [-5.125, 0.467, 15.292], [-5.394, 1.869, 13.216], [-4.585, -2.336, 13.216], [-7.013, 3.737, 13.216], [-7.822, 1.402, 13.216], [-2.158, 4.672, 13.216], [-6.204, -0.467, 13.216], [-7.013, -2.803, 13.216], [-1.349, 0.467, 13.216], [-2.158, -1.869, 13.216], [-4.585, 4.204, 13.216], [-2.967, 2.336, 13.216], [-3.776, 0.0, 13.216], [-4.046, 1.402, 11.141], [-4.855, 5.606, 11.141], [-5.664, 3.27, 11.141], [-6.473, 0.934, 11.141], [-0.809, 4.204, 11.141], [-4.855, -0.934, 11.141], [-5.664, -3.27, 11.141], [0.0, 0.0, 11.141], [-2.428, 6.073, 11.141], [-3.237, 3.737, 11.141], [-1.618, 1.869, 11.141], [-2.428, -0.467, 11.141], [-2.697, 0.934, 9.063], [-3.506, 5.139, 9.063], [-4.316, 2.803, 9.063], [-5.125, 0.467, 9.063], [-5.934, -1.869, 9.063], [-3.506, -1.402, 9.063], [-5.934, 4.672, 9.063], [-6.743, 2.336, 9.063], [-1.079, 5.606, 9.063], [-1.888, 3.27, 9.063], [-0.27, 1.402, 9.063], [-1.079, -0.934, 9.063], [-1.349, 0.467, 6.994], [-2.158, 4.672, 6.994], [-2.967, 2.336, 6.994], [-3.776, 0.0, 6.994], [-4.585, -2.336, 6.994], [-3.776, 6.54, 6.994], [-4.585, 4.204, 6.994], [-5.394, 1.869, 6.994], [-6.204, -0.467, 6.994], [-7.013, -2.803, 6.994], [-7.013, 3.737, 6.994], [-7.822, 1.402, 6.994]]}}], "notes_on_the_results": {"notes": ["the sheet is polar, so its ionisation energy and affinity are those of the side that faces the contact; on the free sheet's far side the vacuum level differs from that side's by −0.74 eV, in r²SCAN", "some of the sheet's atoms lie about a bond's length from the contact's, so mixed states may lie in its gap"]}, "run_times": ["starting structure from the learned potential PET-MAD, 2 runs (81 to 93 atoms): 47 to 52 s each on 16 vCPUs (AMD EPYC).", "r²SCAN+rVV10 relaxation in our DFT code, 2 runs (81 to 93 atoms): 595 to 926 s each on 16 vCPUs (AMD EPYC).", "r²SCAN+rVV10 single point in our DFT code, 2 runs (81 to 93 atoms): 210 to 255 s each on 60 vCPUs (AMD EPYC).", "r²SCAN+rVV10 single points on the whole and its two parts in our DFT code, 2 runs (81 to 93 atoms): 295 to 585 s each on 16 vCPUs (Intel Xeon)."]}